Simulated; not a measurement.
{"formula": "NaBH4", "space_group": "Pnma", "property": "orbital make-up of the electronic states", "method": {"name": "r²SCAN, with Löwdin's projections of the states", "program": "our DFT code", "known_error": "In our tests on 61 crystals, our DFT code and VASP agreed within 0.05 eV on a centre and 1 point on a share nine times in ten, but another choice of orbitals often changes a share by 10 to 60% of itself, and typically moves a centre by 0.1 eV, or by 0.3 for an early metal's d and 0.7 for a metal's p."}, "notes": ["Our DFT code projects the states on free atoms' orbitals, made orthogonal by Löwdin's method, and our own script averages over energy, so counts and shares are approximate.", "A shell's centre is the mean energy of the middle 80% of its filled states, over all its element's atoms, and its marks are the means around their 10% and 90% points. Its count includes its share of the bonds, so a formally empty shell has one too.", "Energies are from the valence-band top, and states are counted down to −12 eV, or −17 for B 2p. A shell may have gaps between its marks, so its centre is a mean and needn't be a level. Weight in a distant band can pull a mark far out, and the centre too.", "The shares of the highest filled and the lowest empty state are means over any states that are degenerate with them. Those within 0.3 eV can differ, since a flatter band nearby can outweigh that state.", "The rest of the states lies in shells that aren't named, such as most elements' outer s, or in no orbital, as between the atoms. Most metals' empty p shells aren't projected on, so their neighbours' counts and shares take in part of that weight.", "The remaining notes are on the crystal's structure and ground state.", "The gap in r²SCAN is typically 20 to 30% too narrow, by our tests."], "structure": {"cell": {"a": 8.22, "b": 4.326, "c": 6.006}, "sites": [["Na", "4c", 0.1329, 0.25, 0.237], ["B", "4c", 0.1082, 0.25, 0.735], ["H", "4c", 0.2244, 0.25, 0.6093], ["H", "4c", 0.4818, 0.25, 0.8713], ["H", "8d", 0.1148, 0.021, 0.8528]], "relaxed_in": "r²SCAN", "starting_structure": "a calculated one from the Materials Project"}, "values": {"filled_shells": {"B 2p": {"electrons_per_atom": 2.9, "centre_eV": -1.02, "lower_mark_eV": -2.1, "upper_mark_eV": -0.3}, "H 1s": {"electrons_per_atom": 1.0, "centre_eV": -2.27, "lower_mark_eV": -6.5, "upper_mark_eV": -0.3}}, "shares_within_0.3_eV_of_the_valence_band_top_percent": {"H 1s": 50, "B 2p": 49, "the rest": 1}, "shares_within_0.3_eV_of_the_conduction_band_bottom_percent": {"B 2p": 34, "H 1s": 30, "the rest": 36}, "shares_of_the_highest_filled_state_percent": {"H 1s": 53, "B 2p": 46}, "shares_of_the_lowest_empty_state_percent": {"B 2p": 39, "H 1s": 27, "the rest": 34}}, "ground_state": {"method": "r²SCAN", "program": "our DFT code", "energy_above_hull_meV_per_atom": 0, "magnetic_order": "none"}, "run_times": {"this_property": ["Our DFT code, r²SCAN single point with density of states (24 atoms, 72 k-points, 819-point k-mesh for the density of states): 10 s on 16 vCPUs (AMD EPYC)."]}}